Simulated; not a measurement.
{"formula": "Sr5Pd2In", "space_group": "I4/mcm", "property": "electric field gradients and quadrupole couplings", "method": {"name": "r²SCAN", "program": "our DFT code", "known_error": "In our tests on 74 crystals, 83 quadrupole couplings of various elements lay typically 10% from the measured ones, and within 25% four times in five, though small ones can be far off."}, "notes": ["The gradients are for atoms at rest. Vzz is the tensor's principal value of largest size. A coupling is the size of eQVzz/h, for the isotope's tabulated quadrupole moment Q (Stone, IAEA, INDC(NDS)-0833, 2021). A site's number counts its element's sites in the structure's order.", "Spin–orbit coupling is left out, which can move the gradients at and beside In. In our tests it moved some heavy elements' by next to nothing, and Bi's in Bi₂Se₃ by over half.", "The gradient at Pd is what is left of large parts that cancel. In our repeats of gradients over 0.3 × 10²¹ V/m² that passed our other checks, our DFT code's and VASP's sizes differed by over a quarter at 3 of 36 sites of Pd and 12 of 55 of Pt."], "caution": "Some of these results are doubtful; see the notes after them.", "values": {"sites": {"Sr1": {"Vzz_1e21_V_per_m2": 1.95, "asymmetry": 0.0, "isotope": "87Sr", "quadrupole_coupling_size_MHz": 14.4, "highest_NQR_line_MHz": 2.39}, "Sr2": {"Vzz_1e21_V_per_m2": 2.06, "asymmetry": 0.29, "isotope": "87Sr", "quadrupole_coupling_size_MHz": 15.2, "highest_NQR_line_MHz": 2.51}, "Pd": {"Vzz_1e21_V_per_m2": -6.82, "asymmetry": 0.06, "isotope": "105Pd", "quadrupole_coupling_size_MHz": 109, "highest_NQR_line_MHz": 32.6}, "In": {"Vzz_1e21_V_per_m2": -0.33, "asymmetry": 0.0, "Vzz_axis": "along c (towards a neighbouring Sr)", "isotope": "115In", "quadrupole_coupling_size_MHz": 6.23, "highest_NQR_line_MHz": 1.04}}}, "structure": {"cell": {"a": 8.375, "c": 15.43}, "sites": [["Sr", "4c", 0, 0, 0], ["Sr", "16l", 0.1702, 0.6702, 0.136], ["Pd", "8h", 0.3808, 0.8808, 0], ["In", "4a", 0, 0, 0.25]], "relaxed_in": "r²SCAN", "starting_structure": "a calculated one from the Alexandria database"}, "ground_state": {"method": "r²SCAN", "program": "our DFT code", "energy_above_hull_meV_per_atom": 0, "magnetic_order": "none"}, "notes_on_the_results": {"notes": ["By Löwdin's projections, In's p orbital along the axis of Vzz holds 0.88 electrons, and the two across it 0.89 each on average. These counts move charge from anions to cations, so they compare only between sites with like neighbours, and to about 0.03 electron. In our tests an imbalance of under 0.2 electron followed the gradient poorly.", "At Sr1, Sr2 and Pd, a coarser mesh of k-points may change the gradient by up to a quarter, or by 0.04 × 10²¹ V/m² where it is small."]}, "run_times": {"this_property": ["Our DFT code, r²SCAN single point with electric field gradients, 2 runs (16 atoms): 16 s (200 k-points) and 25 s (432 k-points) on 16 vCPUs (AMD EPYC).", "Our DFT code, r²SCAN single point (16 atoms, 200 k-points): 23 s on 16 vCPUs (AMD EPYC).", "Together these used 17 vCPU-minutes."]}}